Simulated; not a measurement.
{"formula": "Ba2YMg2Bi4", "space_group": "C2/m", "property": "electric field gradients and quadrupole couplings", "method": {"name": "r²SCAN+rVV10", "program": "dft", "known_error": "In our tests on 74 crystals, 83 quadrupole couplings of various elements lay typically 10% from the measured ones, and within 25% four times in five, though small ones can be far off."}, "notes": ["The gradients are for atoms at rest. Vzz is the tensor's principal value of largest size. A coupling is the size of eQVzz/h, for the isotope's tabulated quadrupole moment Q (Stone, IAEA, INDC(NDS)-0833, 2021, and for Bi arXiv:2503.19488). A site's number counts its element's sites in the structure's order. The gradients are calculated with harder PAW data than usual, which can change the gradients at elements other than Bi by about a tenth.", "Spin–orbit coupling is left out, which can move the gradients at and beside Bi. In our tests it moved some heavy elements' by next to nothing, and Bi's in Bi₂Se₃ by over half."], "caution": "Some of these results are doubtful; see the notes after them.", "structure": {"cell": {"a": 17.036, "b": 4.853, "c": 7.753, "beta": 109.43}, "sites": [["Ba", "4i", 0.1359, 0, 0.5861], ["Y", "2a", 0, 0, 0], ["Mg", "4i", 0.3295, 0, 0.0111], ["Bi", "4i", 0.2028, 0, 0.2026], ["Bi", "4i", 0.5009, 0, 0.731]], "relaxed_in": "r²SCAN+rVV10", "starting_structure": "a calculated one from the Alexandria database"}, "values": {"sites": {"Ba": {"Vzz_1e21_V_per_m2": 0.93, "asymmetry": 0.74, "isotope": "137Ba", "quadrupole_coupling_size_MHz": 5.29, "highest_NQR_line_MHz": 2.87}, "Y": {"Vzz_1e21_V_per_m2": -2.34, "asymmetry": 0.69}, "Mg": {"Vzz_1e21_V_per_m2": 0.69, "asymmetry": 0.22, "isotope": "25Mg", "quadrupole_coupling_size_MHz": 3.31, "highest_NQR_line_MHz": 0.984}, "Bi1": {"Vzz_1e21_V_per_m2": 7.32, "asymmetry": 0.22, "Vzz_axis": "at 62° to its shortest bond (to Mg)", "isotope": "209Bi", "quadrupole_coupling_size_MHz": 74.7, "highest_NQR_line_MHz": 12.4}, "Bi2": {"Vzz_1e21_V_per_m2": 54.1, "asymmetry": 0.34, "Vzz_axis": "along c", "isotope": "209Bi", "quadrupole_coupling_size_MHz": 552, "highest_NQR_line_MHz": 91.2}}}, "ground_state": {"method": "r²SCAN+rVV10", "program": "dft", "energy_above_hull_meV_per_atom": 14, "magnetic_order": "none"}, "notes_on_the_results": {"notes": ["By Löwdin's projections, Bi1's p orbital along the axis of Vzz holds 1.44 electrons, and the two across it 1.46 each on average; Bi2's p orbital along the axis of Vzz holds 1.15 electrons, and the two across it 1.39 each on average. These counts move charge from anions to cations, so they compare only between sites with like neighbours, and to about 0.03 electron. In our tests such counts followed large changes of a gradient, but not always those of about 10%.", "At Ba, Y and Mg, a coarser mesh of k-points may change the gradient by up to a quarter, or by 0.04 × 10²¹ V/m² where it is small.", "The remaining notes are on the crystal's structure and ground state.", "Spin–orbit coupling takes the ground state's density of states at the Fermi level from 0.12 to 0.18 per eV per atom."]}, "run_times": {"this_property": ["r²SCAN+rVV10 single point with electric field gradients, 2 runs (9 atoms, 800 eV cutoff): 73 s (648 k-points) and 2.2 min (1,536 k-points) on 16 vCPUs (AMD EPYC).", "r²SCAN+rVV10 single point (9 atoms, 320 k-points): 18 s on 16 vCPUs (AMD EPYC).", "Together these used 60 vCPU-minutes."]}}